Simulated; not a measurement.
{"formula": "ScCoPdAl", "space_group": "F-43m", "property": "magnetocrystalline anisotropy and orbital moments", "method": {"name": "r²SCAN with spin–orbit coupling, in the projected form, by second variation, summed by tetrahedra", "program": "dft", "known_error": "On 20 ferromagnetic metals in our tests, given their measured structures and orders, it had the measured easy direction for 16 and the anisotropy constant within a factor of two for 10, but another order can reverse its sign. r²SCAN has no unique form for spins that can tilt. On 60 random magnets with small cells, in the DFT code but with smearing, older PAW data and coarser k-meshes, the spin–orbit part in its multicollinear form, which we trust less, differed from the projected form's by a median of 21%, and had the other sign for 6. In the projected form, second variation came within 10% of self-consistent runs for 56 of the 58 of those that had both."}, "notes": ["The anisotropy is for 0 K, and includes the dipolar energy. We haven't tested the orbital moments against measurements.", "The remaining notes are on the crystal's structure and ground state.", "r²SCAN puts the magnetic metals Cr, Fe and Co too low in energy beside many of their compounds, so one that has been made can seem unstable, most of all where that element is among its competing phases.", "r²SCAN can give a metal moments that are too large, or that the real one lacks, and can choose the wrong order."], "values": {"anisotropy_constant_MJ_per_m3": -0.72, "anisotropy_energy_meV_per_magnetic_atom": -0.27, "easy_plane_at_right_angles_to": "c", "direction_is_clear_of_the_k_point_error": true, "orbital_moments_μB": {"spins along c": {"Co": 0.05, "Pd": 0.01}, "spins along a": {"Co": 0.053, "Pd": 0.001}}}, "structure": {"cell": {"a": 6.199}, "sites": [["Sc", "4a", 0, 0, 0], ["Co", "4c", 0.25, 0.25, 0.25], ["Pd", "4d", 0.75, 0.75, 0.75], ["Al", "4b", 0.5, 0.5, 0.5]], "relaxed_in": "r²SCAN", "starting_structure": "a calculated one from the Open Quantum Materials Database"}, "ground_state": {"method": "r²SCAN", "program": "dft", "energy_above_hull_meV_per_atom": 24, "magnetic_order": "antiferromagnetic"}, "notes_on_the_results": {"notes": ["In the calculated order, spins are opposed in 2/3 of the Co–Co pairs at 4.38 Å and in none at 6.20 Å. The real crystal's pattern can be another.", "Spin–orbit coupling is added to the collinear state by second variation. In r²SCAN the spin moments within atomic spheres are Co ±1.51, Pd ±0.05 μB.", "The spins lie in the plane at right angles to c. Along c they cost 0.269 meV per magnetic atom more, so K = −0.72 MJ/m³, to within about 0.03 from the k-points and how they are summed. The order has less symmetry than the crystal, and this is for the domain whose spins are reversed by the shortest step along [011] and kept by that along [110].", "In meV per magnetic atom, the energy along a less that along c is made of −0.264 from spin–orbit coupling in second variation with smearing, +0.000 from removing the smearing and −0.005 from the dipolar fields between the atoms (without a sample's shape). Half the change in each element's spin–orbit energy is Sc +0.006, Co −0.078, Pd −0.187, Al +0.001. That splits what two elements cause together equally between them, and would add up to the first part if second order were exact.", "Orbital moments are means over a site's atoms, projected on orthogonalised (Löwdin) atomic orbitals, in second variation, and positive where parallel to the atom's spin.", "The dipolar part is summed over the spin density of the run without spin–orbit coupling. It leaves out each atom's field on itself, taking an atom to be all the points that lie nearest to it.", "In its projected form, r²SCAN sees the spin density only along the direction that is being tested, so a tilt of the spins away from that direction has no exchange field.", "The finest k-mesh has 3,456 points. The directions' energies are summed on it by tetrahedra, which have no smearing but converge more slowly with the k-mesh. The density, the spin and orbital moments and the elements' shares have a Gaussian smearing of 0.1 eV. The PAW data and the cutoff, of 561 eV, are the defaults of the DFT code."]}, "run_times": {"this_property": ["r²SCAN single point (8 atoms, 432 k-points, spin-polarised): 22 s on 4 vCPUs (Intel Xeon).", "NumPy and SciPy, dipolar sum over the spin density: 4 s on 4 vCPUs (Intel Xeon).", "r²SCAN single point with force-theorem magnetic anisotropy, continued from the converged state (8 atoms, 432 k-points, 3,456-point k-mesh for the non-self-consistent bands, spin-polarised): 2.9 min on 4 vCPUs (Intel Xeon).", "Together these used 13 vCPU-minutes."]}}